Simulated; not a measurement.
{"formula": "CaRhZn4", "space_group": "F-43m", "property": "electric field gradients and quadrupole couplings", "method": {"name": "r²SCAN", "program": "dft", "known_error": "In our tests on 74 crystals, 83 quadrupole couplings of various elements lay typically 10% from the measured ones, and within 25% four times in five, though small ones can be far off."}, "notes": ["The gradients are for atoms at rest. Vzz is the tensor's principal value of largest size. A coupling is the size of eQVzz/h, for the isotope's tabulated quadrupole moment Q (Stone, IAEA, INDC(NDS)-0833, 2021)."], "structure": {"cell": {"a": 7.199}, "sites": [["Ca", "4a", 0, 0, 0], ["Rh", "4c", 0.25, 0.25, 0.25], ["Zn", "16e", 0.6236, 0.6236, 0.6236]], "relaxed_in": "r²SCAN", "starting_structure": "a calculated one from the Alexandria database"}, "values": {"sites": {"Ca": {"Vzz_1e21_V_per_m2": 0.0}, "Rh": {"Vzz_1e21_V_per_m2": 0.0}, "Zn": {"Vzz_1e21_V_per_m2": -0.96, "asymmetry": 0.0, "Vzz_axis": "along ⟨111⟩", "isotope": "67Zn", "quadrupole_coupling_size_MHz": 2.83, "highest_NQR_line_MHz": 0.85}}}, "ground_state": {"method": "r²SCAN", "program": "dft", "energy_above_hull_meV_per_atom": 80, "magnetic_order": "none"}, "notes_on_the_results": {"notes": ["Among the atoms of Zn, Vzz lies along 4 different directions."]}, "run_times": {"this_property": ["r²SCAN single point with electric field gradients, 2 runs (6 atoms): 15 s (2,000 k-points) and 32 s (16×16×16 k-mesh) on 4 vCPUs (Intel Xeon)."]}}